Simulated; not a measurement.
{"formula": "InAlO2", "space_group": "R-3m", "property": "optical response and colour of a metal", "method": {"name": "r²SCAN", "program": "dft", "known_error": "In our tests on 21 metals, its reflectance near 633 nm missed the measured one by 4 percentage points in the median, but by 19 to 28 in copper, TiN and AuAl₂, and in an earlier test by 38 in VN."}, "notes": ["The spectrum is that of independent particles, without local fields or spin–orbit coupling. The free electrons' damping isn't calculated, but taken as 0.1 eV. The transitions between bands are smeared by 0.1 eV, and their lifetimes, which would smooth peaks and dips, are left out.", "A reflectance is a flat surface's at normal incidence, and the colour is that of its mirror reflection in daylight. They and ε are means over polarisations. The film is free-standing and has that mean ε, and the sunlight is AM1.5G. The sphere is far smaller than the wavelength, and a value for a range is a mean over photon energy."], "caution": "Some of these results are doubtful; see the notes after them.", "structure": {"cell": {"a": 2.897, "c": 19.326}, "sites": [["In", "3a", 0, 0, 0], ["Al", "3b", 0, 0, 0.5], ["O", "6c", 0, 0, 0.117]], "relaxed_in": "r²SCAN", "starting_structure": "a calculated one from the Alexandria database"}, "values": {"unscreened_plasma_energy_of_free_electrons_eV": null, "polarisation_of_plasmon_and_onset": "none, as they are those of the mean ε", "lowest_plasmon_eV": null, "interband_onset_eV": null, "reflectance_percent": {"450 nm": 39, "550 nm": 32, "633 nm": 30, "650 nm": 30}, "permittivity_at_633_nm": {"ε1": 8.6, "ε2": 6.4}, "interband_ε2": {"0.5 eV": 10, "0.75 eV": 7.4, "1 eV": 6.2, "1.25 eV": 5.7, "1.5 eV": 5.7, "2 eV": 6.5, "3 eV": 12, "5 eV": 3.8}, "colour_CIELAB": {"L*": 63, "a*": 2, "b*": -9, "C*": 9}, "sunlight_absorbed_by_an_opaque_piece_percent": 68, "daylight_through_a_10_nm_film_percent": 46, "width_of_hyperbolic_range_eV": 0.0, "absorption_of_a_small_sphere_in_water_um2_per_um3": {"400 to 700 nm": 7.7, "700 to 1350 nm": 3.3}, "mean_interband_ε2_from_800_to_2500_nm": 6.7}, "ground_state": {"method": "r²SCAN", "program": "dft", "energy_above_hull_meV_per_atom": 66, "magnetic_order": "none"}, "notes_on_the_results": {"notes": ["In this method it is a semimetal, whose few free carriers depend on how the Fermi level is smeared. Their plasma energy comes out about 0.4 eV (0.5 across c and 0.0 along c), which is too rough to count as a value, and the plasmon gets none either.", "Up to 8 eV, the mean ε₂ of the transitions between bands has local peaks of 15 at 2.8 eV and 4.8 at 4.7 eV. It is already over 1 at 0.3 eV, the lowest energy that is looked at, so no onset is given.", "At 633 nm, by axis, ε is 10 + 9.5i across c and 5.8 + 0.10i along c. Depending on the polarisation, it reflects 36% across c and 17% along c, a contrast of 20 points by the unrounded values.", "Between 0.5 and 5 eV, a small sphere of it in water absorbs with its most prominent peak at 4.20 eV, where its cross-section for each volume is 70 μm² per μm³ and ε is −1.7 + 3.4i for the polarisation that absorbs most. The sphere's plasmon needs ε₁ near −3.5 and a small ε₂.", "From 2.88 eV to 5.39 eV, ε₁ is negative for one polarisation and positive for another. But to count as hyperbolic it has to be larger in size than ε₂ in both, and no such range is 0.05 eV wide. Within that stretch it comes nearest at 3.52 eV, where ε is −4.2 + 6.5i across c and 7.4 + 0.39i along c.", "The remaining notes are on the crystal's structure and ground state.", "The ground state's bands, in r²SCAN, touch or overlap only slightly, and that functional can close a real gap."]}, "run_times": {"this_property": ["r²SCAN single point with independent-particle optics (4 atoms, 722 k-points, 16 empty bands): 4.3 min on 4 vCPUs (AMD EPYC)."]}}